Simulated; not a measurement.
{"formula": "C17H12MnNO4", "space_group": "P-1", "property": "effective masses", "method": {"name": "r²SCAN+rVV10 without spin–orbit coupling or phonons, as the bare bands' conductivity masses, averaged over each edge's carriers at 300 K", "program": "The DFT code and BoltzTraP2 26.3.1"}, "notes": ["A carrier's mass is the harmonic mean over directions.", "The distance to the next band is the least at one k-point, among the states within 0.1 eV of the edge.", "A density-of-states mass gives the effective density of states at 300 K, and can lie under the conductivity mass where a band isn't parabolic.", "Values are capped at 50 mₑ. A heavier mass is only rough, and the interpolation's noise can make it far too light.", "Coordinates of k are in the reciprocal axes of the conventional cell.", "The remaining notes are on the crystal's structure and ground state.", "In a crystal of molecules, the gap in r²SCAN+rVV10 was typically 35 to 45% narrower than by G₀W₀ in our tests."], "caution": "Some of these results are doubtful; see the notes after them.", "values": {"electron_mass_mₑ": 23, "electron_masses_by_direction_mₑ": {"at 16° from [011]": 11, "at 8° from a": 41, "at 15° from [01−1]": "over 50"}, "electron_density_of_states_mass_mₑ": 13, "effective_density_of_conduction_states_at_300_K_per_cm3": 1.2e+21, "conduction_bottom_at": "Γ", "distance_to_the_next_conduction_band_eV": 0.0, "hole_mass_mₑ": 38, "hole_masses_by_direction_mₑ": {"at 3° from c": 14, "at 17° from [110]": "over 50", "at 10° from [1−10]": "over 50"}, "hole_density_of_states_mass_mₑ": 13, "effective_density_of_valence_states_at_300_K_per_cm3": 1.2e+21, "valence_top_at": "zone-boundary point k = (0, 0.5, −0.5)", "distance_to_the_next_valence_band_eV": 0.16}, "structure": {"cell": {"a": 7.41, "b": 9.357, "c": 11.104, "alpha": 103.68, "beta": 101.25, "gamma": 98.83}, "sites": [["N", "2i", 0.1689, 0.2701, 0.0633], ["H", "2i", 0.0825, 0.6791, 0.4469], ["H", "2i", 0.1205, 0.4339, 0.7704], ["H", "2i", 0.2702, 0.9413, 0.5027], ["H", "2i", 0.2698, 0.0782, 0.3391], ["H", "2i", 0.252, 0.4822, 0.5405], ["H", "2i", 0.2877, 0.3963, 0.9602], ["H", "2i", 0.2941, 0.565, 0.1764], ["H", "2i", 0.2695, 0.234, 0.5767], ["H", "2i", 0.3377, 0.7587, 0.6328], ["H", "2i", 0.3904, 0.1269, 0.18], ["H", "2i", 0.458, 0.2134, 0.6933], ["H", "2i", 0.4951, 0.2379, 0.5468], ["Mn", "2i", 0.0637, 0.8639, 0.9131], ["C", "2i", -0.0094, 0.2329, 0.2516], ["C", "2i", 0.0302, 0.2477, 0.8415], ["C", "2i", 0.029, 0.3239, 0.7466], ["C", "2i", 0.0822, 0.7401, 0.3755], ["C", "2i", 0.0856, 0.8975, 0.1878], ["C", "2i", 0.1692, 0.3113, 0.9604], ["C", "2i", 0.1873, 0.8865, 0.4059], ["C", "2i", 0.2084, 0.7376, 0.9474], ["C", "2i", 0.1885, 0.9645, 0.3142], ["C", "2i", 0.2654, 0.9809, 0.8938], ["C", "2i", 0.3263, 0.339, 0.169], ["C", "2i", 0.3762, 0.4949, 0.2187], ["C", "2i", 0.3698, 0.5323, 0.6227], ["C", "2i", 0.4192, 0.6875, 0.6738], ["C", "2i", 0.4198, 0.2717, 0.6208], ["C", "2i", 0.4289, 0.2471, 0.2222], ["C", "2i", 0.4712, 0.4391, 0.6764], ["O", "2i", 0.0251, 0.3002, 0.3577], ["O", "2i", 0.0925, 0.9724, 0.0996], ["O", "2i", 0.3073, 0.6582, 0.9695], ["O", "2i", 0.3951, 0.0497, 0.8755]], "relaxed_in": "r²SCAN+rVV10", "starting_structure": "a measured one from the Crystallography Open Database"}, "ground_state": {"method": "r²SCAN+rVV10", "program": "dft", "energy_above_hull_meV_per_atom": 246, "magnetic_order": "none"}, "notes_on_the_results": {"notes": ["The conduction band comes within 0.02 eV of its bottom at the zone-boundary point k = (0, 0.5, −0.5) too.", "Electrons, whose edge lies at Γ: 10.7 mₑ at 16° from [011], 40.6 at 8° from a and 72 at 15° from [01−1], with a harmonic mean of 22.7. Their band comes within 0.02 eV of that edge at the zone-boundary point k = (0, 0.5, −0.5), where the gap counts as direct. Their density-of-states mass, with all bands and valleys, is 12.8 mₑ. At the edge's own wavevector, the next band lies 0.10 eV higher. Among the states within 0.1 eV of the edge, that vertical distance falls to zero.", "Holes, whose edge lies at the zone-boundary point k = (0, 0.5, −0.5): 13.8 mₑ at 3° from c, 180 at 17° from [110] and 580 at 10° from [1−10], with a harmonic mean of 37.8. Their density-of-states mass, with all bands and valleys, is 12.9 mₑ. At the edge's own wavevector, the next band lies 0.21 eV lower. Among the states within 0.1 eV of the edge, that vertical distance falls to about 0.16 eV.", "A check of the slopes at some points suggests that the interpolation makes the electrons about 11% too heavy.", "The remaining notes are on the crystal's structure and ground state.", "Its volume ends 6% smaller than in the measured structure from which it began. The calculation leaves out thermal and zero-point expansion."], "on_the_method": {"known_error": "We have no test on crystals of molecules or on bands as narrow as its electrons' and holes', whose masses depend strongly on the functional, and whose real carriers often hop as small polarons."}}, "run_times": {"this_property": ["r²SCAN+rVV10 single point with band energies, 4 runs (70 atoms, 12 k-points): from 45 s (bands at 43 k-points) to 2.2 min (bands at 320 k-points) on 16 vCPUs (Intel Xeon), summing to 6.0 min.", "BoltzTraP2, band interpolation and Boltzmann transport (70 atoms, 6 bands, 142 irreducible k-points): 2 s on 4 vCPUs (AMD EPYC).", "Together these used 95 vCPU-minutes."]}}